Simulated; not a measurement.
{"material": "amorphous SiO₂/largely crystalline HfO₂ with an oxide layer of 75% Be and 25% Tb", "family": "dipole layers between amorphous silica and largely crystalline hafnia", "design": {"dopant": "Be", "codopant": "Tb", "share": 25}, "added_cations_1e14_per_cm2": {"Be": 5.44, "Tb": 1.81}, "method": "Learned potentials made this structure. NEP89 quenched the two films, and PET-MAD relaxed them, and then, with every mass set to 25 u, melted the middle of the stack at 5000 K, held it at 3200 K for 4.5 ps, cooled it to 1400 K in 9 ps and then to 100 K, and relaxed it. r²SCAN in our DFT code at 500 eV (PAW, Γ point, dipole correction) then relaxed it for up to 12 steps, towards 0.12 eV/Å. Atoms tagged 0 stayed where the potentials put them, and those tagged 2 moved as one body. The undoped stacks' and crystalline oxides' values were calculated beforehand in our DFT code, with the same PAW files. A threshold shift is the vacuum step of a blank, which is the same stack with a layer of HfO₂, less this stack's. The learned potential is poor for open 4f shells, so it melted Y in place of Tb, and only the DFT relaxation tells the two apart. There Tb is trivalent, with its 4f electrons held in the core, so their levels are left out of the gap.", "check_against_measurements": "This method missed its check: for six elements, differences between mean shifts were 0.32 V off, where 0.25 was allowed and predicting no change gives 0.44. That supports a large change's direction, and not its size. The other quantities are unchecked. No measured shift was compared for Be. No measured shift was compared for Tb.", "limits": "There is no silicon channel, gate metal or fixed charge, and the layer was put at the interface by hand. The potentials have no explicit long-range electrostatics. PET-MAD's energies favour large dipoles more than r²SCAN's do, so it probably exaggerates differences between layers. The slab's free faces can set its gap. The melt's height is fixed by an assumed volume for each oxide, which the added thickness mostly repeats.", "note": "This is one small glass. Its step scatters from glass to glass by 0.6 to 1.2 V, depending on the layer, so only the mean of many is a prediction. A state's shares are as our DFT code divides it among the atoms, and another division would give other shares.", "caution": "Some of these results are doubtful; see the notes after them.", "zero_of_the_shifts": "The blank only adds HfO₂ to HfO₂, which should shift nothing, yet its vacuum step lies 0.26 ± 0.05 V from that of the stack with no layer, for an unknown cause. So the zero of these shifts is unsure by about that much, and those from the blank were mostly more negative than the measured ones. This layer's mean shift is negative from the blank and positive from the stack with no layer, so the calculation doesn't show which way it moves a threshold.", "threshold_shift_of_all_cells_V": {"mean": -0.131, "standard_error": 0.073, "cells": 128, "mean_from_the_stack_with_no_layer": 0.133}, "r2SCAN": {"vacuum_step_hafnia_less_silica_eV": -0.989, "slab_gap_eV": 4.042, "highest_filled_state_shares": {"O": 0.95, "Si": 0.0, "Hf": 0.05, "Be": 0.0, "Tb": 0.0}, "lowest_empty_state_shares": {"O": 0.4, "Si": 0.0, "Hf": 0.59, "Be": 0.0, "Tb": 0.0}, "threshold_shift_V": 0.255, "largest_force_left_eV_per_angstrom": 0.118, "dopants": {"Be": {"effective_coordination_number": 3.07, "oxygen_bond_angstrom": 1.547, "share_of_its_oxygens_on_Si": 0.67, "share_of_its_oxygens_on_Hf": 0.47}, "Tb": {"effective_coordination_number": 6.74, "oxygen_bond_angstrom": 2.359, "share_of_its_oxygens_on_Si": 0.67, "share_of_its_oxygens_on_Hf": 0.67}}, "Si_O_Si_bridges": 37, "oxygens_on_one_Si": 22, "O_O_bonds": 0}, "structure_from_the_learned_potentials": {"cell_angstrom": [10.5, 10.5, 28.0], "elements": "O O Si O O O O O O O Si O O O Si Si O O Si Si O O Si Si O O Si O Si Si O Si Si Si Si Si O Si Si O Si O Si O O O O O Si O O O O O O Si O O O O O O O Si O O Si O O O O O O Hf Hf Hf O O O Hf O O O O O Hf O O O Hf Hf Hf O O O Hf O O O O O Hf O O O O O O O Hf O O O O Hf O Hf O O Hf Hf O O O Hf O O O O O Hf O Hf Hf Hf Hf O Hf O O O Hf O Hf O O Be Be Be Be Tb O Be O Tb O O O Be O O", "tags": "10100010110100101111011010000011100011111111101011110000100000100001011122112221211122111112122221211212212122121111121221112222222111121112222111111111111111111", "positions_angstrom": [[8.533, 8.648, 10.176], [10.096, 2.97, 6.179], [9.111, 8.706, 11.698], [10.276, 7.886, 8.302], [8.275, 9.634, 7.659], [0.673, 5.413, 7.421], [8.443, 4.82, 10.446], [6.567, 9.819, 5.514], [1.071, 6.314, 9.828], [9.488, 10.272, 11.954], [7.968, 6.648, 6.528], [6.668, 4.492, 14.295], [10.433, 0.871, 7.723], [6.603, 4.826, 8.52], [6.256, 4.283, 15.873], [10.237, 1.318, 6.169], [5.404, 2.516, 12.957], [10.151, 5.996, 13.533], [10.444, 5.68, 15.036], [1.535, 5.092, 10.729], [8.426, 7.992, 5.672], [3.277, 2.233, 11.322], [6.568, 3.667, 12.873], [3.906, 7.888, 8.078], [3.563, 4.304, 13.229], [9.047, 0.356, 5.544], [1.273, 0.52, 8.554], [5.052, 3.951, 6.698], [8.095, 9.594, 6.046], [8.754, 8.41, 8.611], [6.196, 4.395, 11.437], [5.07, 7.49, 10.875], [3.134, 2.766, 9.773], [2.573, 0.771, 6.015], [4.541, 2.48, 7.149], [5.128, 10.182, 6.179], [0.091, 7.982, 11.725], [2.248, 9.332, 13.678], [6.559, 8.968, 13.156], [6.766, 0.044, 13.12], [6.882, 5.178, 10.142], [6.021, 8.569, 14.736], [3.836, 2.753, 12.794], [2.787, 4.338, 9.957], [1.559, 5.228, 15.314], [2.347, 10.496, 7.45], [7.952, 2.897, 12.853], [4.578, 6.407, 7.929], [9.467, 3.574, 10.196], [0.428, 3.924, 10.919], [6.382, 6.7, 10.303], [9.323, 2.076, 10.73], [7.896, 7.128, 8.097], [5.435, 1.147, 6.861], [3.135, 2.264, 6.353], [9.962, 4.317, 7.141], [5.616, 8.58, 11.925], [4.354, 2.448, 8.756], [2.32, 7.533, 7.839], [6.473, 6.124, 6.171], [8.878, 5.3, 6.418], [1.109, 0.936, 5.334], [4.259, 8.258, 9.637], [0.96, 6.769, 8.314], [9.624, 3.639, 8.588], [4.681, 8.892, 7.064], [5.628, 5.337, 7.321], [1.82, 1.911, 9.289], [3.78, 10.468, 5.255], [8.025, 8.243, 12.821], [2.913, 2.052, 13.903], [0.986, 10.073, 9.83], [5.768, 5.699, 20.734], [7.023, 2.197, 22.316], [8.453, 1.044, 13.154], [7.956, 2.125, 18.228], [8.492, 5.701, 20.921], [5.769, 2.198, 20.734], [5.731, 0.448, 22.69], [2.22, 5.491, 18.914], [5.73, 7.454, 22.69], [9.534, 0.355, 19.169], [3.617, 2.155, 16.741], [2.017, 0.205, 18.228], [0.476, 3.95, 22.682], [9.608, 7.45, 21.209], [4.193, 7.383, 19.155], [9.444, 7.978, 18.98], [7.964, 8.566, 16.744], [2.928, 3.478, 15.342], [7.413, 9.049, 18.859], [7.025, 9.196, 22.316], [10.275, 9.778, 16.716], [3.244, 2.2, 20.93], [5.772, 9.194, 20.732], [9.606, 3.949, 21.208], [0.477, 0.449, 22.683], [5.664, 8.885, 17.526], [8.493, 9.198, 20.922], [1.76, 3.545, 18.652], [6.882, 3.089, 16.816], [4.356, 7.452, 21.22], [1.801, 7.74, 13.975], [8.173, 7.448, 22.739], [2.918, 3.95, 22.742], [10.422, 7.099, 15.922], [5.73, 3.952, 22.691], [1.173, 2.659, 16.076], [8.171, 3.95, 22.734], [1.768, 9.198, 22.316], [4.659, 4.279, 15.809], [0.476, 7.449, 22.683], [3.548, 8.552, 16.168], [7.013, 7.02, 18.891], [5.394, 5.893, 18.467], [1.526, 10.196, 14.826], [0.195, 0.964, 15.455], [0.519, 5.694, 20.726], [0.485, 5.64, 17.993], [1.77, 5.697, 22.314], [7.025, 5.7, 22.315], [9.499, 4.723, 15.971], [4.322, 0.403, 19.116], [4.15, 6.496, 11.672], [9.606, 0.45, 21.21], [3.241, 9.202, 20.93], [2.917, 0.45, 22.745], [3.242, 5.701, 20.928], [0.516, 2.197, 20.728], [8.172, 0.448, 22.737], [4.357, 0.45, 21.221], [7.034, 0.438, 18.511], [0.372, 9.506, 18.558], [3.083, 1.909, 18.509], [3.718, 9.161, 18.146], [4.358, 3.952, 21.219], [4.277, 4.253, 19.104], [1.991, 7.183, 16.175], [3.238, 5.932, 17.28], [0.518, 9.195, 20.728], [8.489, 2.199, 20.922], [1.77, 2.199, 22.314], [2.916, 7.45, 22.743], [0.045, 3.669, 17.444], [1.784, 9.874, 12.2], [9.11, 3.781, 18.915], [1.058, 9.12, 11.094], [6.495, 8.618, 16.25], [8.942, 9.538, 16.026], [0.763, 6.875, 12.867], [0.738, 1.37, 11.626], [10.405, 1.697, 13.596], [3.31, 5.64, 12.507], [1.796, 5.782, 12.151], [8.8, 6.442, 17.505], [1.86, 8.038, 18.096], [9.453, 1.958, 16.991], [3.829, 9.465, 13.74], [4.454, 8.891, 14.927], [6.61, 5.634, 16.794], [8.798, 0.147, 14.959]]}, "structure_after_r2SCAN": {"cell_angstrom": [10.5, 10.5, 28.0], "elements": "O O Si O O O O O O O Si O O O Si Si O O Si Si O O Si Si O O Si O Si Si O Si Si Si Si Si O Si Si O Si O Si O O O O O Si O O O O O O Si O O O O O O O Si O O Si O O O O O O Hf Hf Hf O O O Hf O O O O O Hf O O O Hf Hf Hf O O O Hf O O O O O Hf O O O O O O O Hf O O O O Hf O Hf O O Hf Hf O O O Hf O O O O O Hf O Hf Hf Hf Hf O Hf O O O Hf O Hf O O Be Be Be Be Tb O Be O Tb O O O Be O O", "tags": "10100010110100101111011010000011100011111111101011110000100000100001011122112221211122111112122221211212212122121111121221112222222111121112222111111111111111111", "positions_angstrom": [[8.525, 8.725, 10.158], [10.096, 2.97, 6.179], [9.153, 8.858, 11.656], [10.276, 7.886, 8.302], [8.275, 9.634, 7.659], [0.673, 5.413, 7.421], [8.434, 4.92, 10.416], [6.567, 9.819, 5.514], [1.009, 6.298, 9.816], [9.592, 10.405, 11.877], [7.968, 6.648, 6.528], [6.541, 4.844, 14.138], [10.433, 0.871, 7.723], [6.603, 4.826, 8.52], [6.168, 4.666, 15.724], [10.237, 1.318, 6.169], [5.428, 2.67, 12.984], [10.132, 6.179, 13.287], [10.35, 5.983, 14.819], [1.529, 5.108, 10.714], [8.426, 7.992, 5.672], [3.322, 2.277, 11.307], [6.518, 3.887, 12.819], [3.906, 7.888, 8.078], [3.567, 4.412, 13.117], [9.047, 0.356, 5.544], [1.273, 0.52, 8.554], [5.052, 3.951, 6.698], [8.095, 9.594, 6.046], [8.754, 8.41, 8.611], [6.118, 4.469, 11.329], [5.104, 7.618, 10.861], [3.145, 2.784, 9.763], [2.573, 0.771, 6.015], [4.541, 2.48, 7.149], [5.128, 10.182, 6.179], [0.119, 8.105, 11.632], [2.248, 9.545, 13.534], [6.592, 9.246, 13.0], [6.825, 0.308, 12.816], [6.868, 5.264, 10.102], [5.989, 8.918, 14.556], [3.857, 2.837, 12.769], [2.778, 4.356, 9.941], [1.449, 5.514, 15.18], [2.347, 10.496, 7.45], [7.953, 3.234, 12.841], [4.578, 6.407, 7.929], [9.428, 3.653, 10.2], [0.417, 3.946, 10.906], [6.376, 6.789, 10.256], [9.22, 2.177, 10.802], [7.896, 7.128, 8.097], [5.435, 1.147, 6.861], [3.135, 2.264, 6.353], [9.962, 4.317, 7.141], [5.679, 8.807, 11.765], [4.354, 2.448, 8.756], [2.32, 7.533, 7.839], [6.473, 6.124, 6.171], [8.878, 5.3, 6.418], [1.109, 0.936, 5.334], [4.227, 8.291, 9.622], [0.96, 6.769, 8.314], [9.624, 3.639, 8.588], [4.681, 8.892, 7.064], [5.628, 5.337, 7.321], [1.828, 1.916, 9.293], [3.78, 10.468, 5.255], [8.049, 8.464, 12.788], [2.898, 2.214, 13.881], [0.94, 10.054, 9.753], [5.671, 6.152, 20.484], [6.926, 2.65, 22.066], [8.48, 1.358, 12.864], [7.936, 2.503, 18.036], [8.394, 6.154, 20.671], [5.672, 2.65, 20.484], [5.634, 0.901, 22.44], [2.127, 5.927, 18.699], [5.632, 7.907, 22.44], [9.462, 0.813, 18.917], [3.656, 2.527, 16.583], [1.906, 0.604, 17.923], [0.379, 4.402, 22.432], [9.51, 7.902, 20.959], [4.096, 7.835, 18.91], [9.347, 8.395, 18.766], [7.888, 8.964, 16.534], [2.891, 3.786, 15.198], [7.309, 9.473, 18.637], [6.928, 9.649, 22.066], [10.181, 10.115, 16.502], [3.146, 2.653, 20.68], [5.674, 9.647, 20.482], [9.509, 4.402, 20.958], [0.38, 0.902, 22.433], [5.564, 9.347, 17.277], [8.396, 9.651, 20.672], [1.682, 3.985, 18.422], [6.804, 3.492, 16.668], [4.258, 7.905, 20.97], [1.836, 7.942, 13.811], [8.076, 7.9, 22.489], [2.821, 4.402, 22.492], [10.296, 7.445, 15.618], [5.633, 4.404, 22.441], [1.17, 2.934, 15.958], [8.073, 4.402, 22.484], [1.671, 9.651, 22.065], [4.566, 4.708, 15.699], [0.379, 7.902, 22.433], [3.454, 8.883, 15.951], [6.882, 7.471, 18.652], [5.27, 6.328, 18.197], [1.408, 10.405, 14.598], [0.154, 1.273, 15.273], [0.422, 6.146, 20.476], [0.433, 6.082, 17.708], [1.672, 6.15, 22.064], [6.928, 6.152, 22.065], [9.378, 5.068, 15.752], [4.191, 0.827, 18.888], [4.25, 6.694, 11.798], [9.509, 0.903, 20.96], [3.144, 9.655, 20.68], [2.82, 0.903, 22.495], [3.144, 6.154, 20.678], [0.419, 2.65, 20.478], [8.075, 0.901, 22.487], [4.26, 0.903, 20.971], [6.944, 0.862, 18.306], [0.281, 9.909, 18.337], [2.941, 2.306, 18.282], [3.621, 9.581, 17.894], [4.26, 4.405, 20.968], [4.179, 4.716, 18.88], [1.863, 7.529, 15.995], [3.166, 6.354, 17.076], [0.421, 9.647, 20.478], [8.392, 2.651, 20.671], [1.673, 2.652, 22.064], [2.818, 7.902, 22.493], [-0.017, 4.07, 17.185], [1.846, 10.001, 12.025], [9.06, 4.224, 18.664], [1.072, 9.202, 11.011], [6.438, 9.032, 16.052], [8.864, 9.897, 15.781], [0.797, 7.036, 12.704], [0.817, 1.459, 11.567], [10.416, 2.011, 13.429], [3.345, 5.78, 12.461], [1.848, 5.89, 12.072], [8.704, 6.829, 17.292], [1.756, 8.446, 17.893], [9.388, 2.353, 16.743], [3.815, 9.793, 13.576], [4.426, 9.202, 14.756], [6.553, 6.041, 16.581], [8.754, 0.498, 14.719]]}, "notes_on_the_results": {"known_limit": "Where our DFT code holds a lanthanide's 4f shell in the core, it uses pslibrary's PAW files with an added f projector. That projector was set by agreement with VASP, so a repeat in VASP isn't wholly independent. "}, "run_times": ["melt and quench of 2 cells with the learned potential PET-MAD, 64 runs (161 atoms): 2,638 to 6,477 s each on 4 vCPUs (AMD EPYC, Intel Xeon).", "r²SCAN relaxation in our DFT code, 128 runs (161 atoms): 132 to 972 s each on 16 vCPUs (AMD EPYC, Intel Xeon).", "HSE06 single point in our DFT code, 4 runs (161 atoms): 801 to 875 s each on 16 vCPUs (AMD EPYC, Intel Xeon)."]}